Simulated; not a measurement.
{"formula": "NiNb2O6", "space_group": "P321", "property": "piezoelectric response", "method": {"name": "r²SCAN+U (U = 2.4 eV on Ni), from the Berry phases and stresses of strained cells, the Born charges and the vibrations at Γ, at 0 K, with those charges from Berry phases, and with the electronic permittivity in HSE06, in its magnetic order and averaged over that order's domains", "program": "dft", "known_error": "In our tests of r²SCAN on three crystals like wurtzite, d₃₃ was 2 to 20% from the measured one, and a soft crystal's coefficients, or those whose electrons' and atoms' parts largely cancel, can be much further off; none of those tests was on a magnet."}, "notes": ["Perturbation theory here doesn't take r²SCAN with spin, so the electronic permittivity, on which k² and g rest in part, is HSE06's. In our tests HSE06's electronic permittivity was 5% below the measured one in MnO, and 7 to 25% below PBEsol+U's in four oxides.", "The coefficients are the independent ones of one structural domain, in Voigt's notation, with x along a and y in the plane of a and b. e is for a held strain, and d for a free crystal. Both change sign in the inverted crystal.", "The remaining notes are on the crystal's structure and ground state.", "In our tests on oxides of divalent Mn or Ni, the gap in r²SCAN with a U was mostly too narrow, by up to 1.8 eV.", "r²SCAN+U can choose the wrong magnetic order, or give one to a crystal that really has none."], "caution": "Some of these results are doubtful; see the notes after them.", "values": {"largest_longitudinal_e_C_per_m2": 0.03, "largest_longitudinal_d_pC_per_N": 0.1, "largest_shear_d_pC_per_N": 8.6, "size_of_hydrostatic_d_pC_per_N": 0.0, "largest_longitudinal_g_mV_m_per_N": 0.5, "largest_thickness_coupling_k2_percent": 0.0, "largest_shear_thickness_coupling_k2_percent": 0.1, "largest_clamped_film_e31f_C_per_m2": 0.98, "largest_harvesting_figure_GPa": 4.2, "e_C_per_m2": {"e11": 0.03, "e14": 0.95}, "d_pC_per_N": {"d11": 0.1, "d14": 8.6}, "elastic_constants_GPa": {"C11": 306, "C12": 132, "C13": 155, "C33": 324, "C44": 111, "C14": 0.4}}, "structure": {"cell": {"a": 8.652, "c": 4.584}, "sites": [["Ni", "1a", 0, 0, 0], ["Ni", "2d", "1/3", "2/3", 0.4912], ["Nb", "3e", 0.6305, 0, 0], ["Nb", "3f", 0.2961, 0, 0.5], ["O", "6g", 0.1043, 0.5441, 0.7381], ["O", "6g", 0.1089, 0.881, 0.7632], ["O", "6g", 0.2115, 0.7794, 0.2563]], "relaxed_in": "r²SCAN+U (U = 2.4 eV on Ni)", "starting_structure": "a calculated one from the Alexandria database"}, "ground_state": {"method": "r²SCAN+U", "program": "dft", "energy_above_hull_meV_per_atom": 17, "magnetic_order": "antiferromagnetic"}, "notes_on_the_results": {"notes": ["The longitudinal e is largest in size along a, at +0.03 C/m². Of that, +0.05 comes from the electrons with the atoms held, and −0.02 from the atoms' shifts.", "A plate's most nearly longitudinal thickness vibration has a coupling k² of under 0.1%, however the plate is cut. A shear thickness vibration's k² is up to 0.1%, with the normal along (x, y, z) = (0.00, 0.97, 0.24). Its motion is along (x, y, z) = (1.00, 0.00, 0.00), with an e of 0.24 C/m² in size and a stiffness at zero field of 88.7 GPa.", "In a film that its substrate holds in the plane, the transverse coefficient e₃₁,f, which is the charge on its faces for a stretch in the plane, is up to 0.98 C/m² in size, with the film's normal along a. With that normal, e₃₁,f is −0.98 C/m² for a stretch along (x, y, z) = (0.00, 0.71, −0.70), against +0.93 for one across that. Of the −0.98, −0.27 comes from the electrons with the atoms held, and −0.71 from the atoms' shifts. The harvesting figure e₃₁,f²/ε is up to 4.2 GPa, with the normal along a.", "In size, the largest longitudinal d is 0.1 pC/N, along a. The largest voltage coefficient g of a plate with electrodes on its faces, which is d over the free crystal's permittivity, both along its normal, is 0.5 mV m/N, along a. The largest shear coefficient of any cut is 8.6 pC/N in size, with the field along any direction 89° from c, and the shear in the plane normal to the field. The crystal isn't polar, so an equal pressure on all sides gives no polarisation.", "The lowest vibration at Γ, at 13 cm⁻¹, is too near zero to tell whether the crystal would distort.", "For comparison, the crystal was relaxed again and calculated wholly in PBEsol, with a U of 6.2 eV on Ni. Its volume there is 0.6% smaller. Its gap on the k-mesh is then 2.73 eV. That gives a largest longitudinal e of 0.05 C/m² and d of 0.2 pC/N. That relaxation, and any run in PBEsol with phonons or Berry phases, count in this record's times, but not in its values.", "The remaining notes are on the crystal's structure and ground state.", "The crystal lies 17 meV per atom above another structure of this formula, a measured one (COD 2002316) in space group Pbcn."]}, "run_times": {"this_property": ["r²SCAN+U finite-difference Γ-point phonons with their ground state (54 atoms, 18 k-points, spin-polarised): 45 min on 16 vCPUs (AMD EPYC).", "r²SCAN+U single point with Berry-phase polarisation, 60 runs (54 atoms, 3×3×3 k-mesh, spin-polarised): 29 s to 2.5 min each on 16 vCPUs, summing to 60 min.", "HSE06 single point (54 atoms, 9 k-points, spin-polarised): 1.9 min on 16 vCPUs (AMD EPYC).", "HSE06 DFPT permittivity and Born charges with their ground state (54 atoms, 9 k-points, further k-points of its own for the field's response, spin-polarised): 18 min on 32 vCPUs (Intel Xeon).", "PBEsol+U single point, 2 runs (54 atoms, spin-polarised): 19 s (18 k-points) and 50 s (81 k-points) on 16 vCPUs (AMD EPYC).", "PBEsol+U relaxation (54 atoms, 18 k-points, spin-polarised, 6 steps): 38 s on 16 vCPUs (AMD EPYC).", "PBEsol+U single point with band energies, 2 runs (54 atoms, 81 k-points, spin-polarised): 1.9 min (bands at 52 k-points) and 2.1 min (bands at 46 k-points) on 16 vCPUs (AMD EPYC).", "PBEsol+U DFPT Γ-point phonons, permittivity and Born charges with their ground state (54 atoms, 36 k-points, further k-points of its own for the field's response, spin-polarised): 27 min on 16 vCPUs (AMD EPYC).", "PBEsol+U single point with Berry-phase polarisation, 5 runs (54 atoms, 3×3×3 k-mesh, spin-polarised): 24 s to 2.2 min each on 16 vCPUs, summing to 4.5 min.", "Together these used 48 vCPU-hours."]}}